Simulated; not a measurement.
{"series": "Ions by the loss of Cl from MFCl3, in the gas", "what_changes": "the central atom, M", "about": "These values are gathered from the members' own records, and the series may have further members that aren't given here. A pair of members is compared in the methods that have both. The methods disagree on it if two put it in opposite orders, each by more than any stated margin, and it's otherwise too close to tell if one is within that margin. Signs are counted likewise. A percentage is null where the mean size is within the margin. Agreement between methods doesn't show that they're right.", "quantities": [{"quantity": "the threshold at 0 K of dissociative attachment, with the electron on what is lost, in eV", "methods_and_checks": ["A threshold is the least energy that an electron has to bring for the parts at rest, with no barrier or resonance calculated, and a negative one means that the step gives out energy. Single points in PySCF, in a triple-zeta basis with diffuse functions (quadruple zeta for CCSD(T)), on ωB97X-D3(BJ) structures, with a shared spin–orbit shift and, unless the value is vertical, zero-point energy. A member may never have been made. Each ion has the lowest form that any start reached. Other isomers weren't searched for, and may lie lower. Thresholds of attachment aren't checked against measurements."], "members": [{"member": "e⁻ + TiFCl3 → TiFCl2 + Cl⁻", "note": "ωB97M-V is 0.36 eV from CCSD(T) for this value, so the main value is unsure.", "ωB97M-V": 0.08, "PBE0-D3(BJ)": 0.31, "r²SCAN-D4": 0.64, "B2GP-PLYP-D3(BJ)": 0.47, "CCSD(T)": 0.44}, {"member": "e⁻ + ZrFCl3 → ZrFCl2 + Cl⁻", "ωB97M-V": 1.33, "PBE0-D3(BJ)": 1.39, "r²SCAN-D4": 1.42, "B2GP-PLYP-D3(BJ)": 1.46, "CCSD(T)": 1.41}, {"member": "e⁻ + HfFCl3 → HfFCl2 + Cl⁻", "ωB97M-V": 1.67, "PBE0-D3(BJ)": 1.67, "r²SCAN-D4": 1.69, "B2GP-PLYP-D3(BJ)": 1.75, "CCSD(T)": 1.7}, {"member": "e⁻ + NbFCl3 → NbFCl2 + Cl⁻", "ωB97M-V": 0.41, "PBE0-D3(BJ)": 0.53, "r²SCAN-D4": 0.62, "B2GP-PLYP-D3(BJ)": 0.58, "CCSD(T)": 0.49}, {"member": "e⁻ + TaFCl3 → TaFCl2 + Cl⁻", "note": "The triplet of TaFCl2 lies too close to its singlet to be sure of its spin. In ωB97M-V, TaFCl2 is a mixture of spins (⟨S²⟩ is 0.29, against 0.00 for a pure singlet), and no energy is corrected for that.", "ωB97M-V": 0.61, "PBE0-D3(BJ)": 0.81, "r²SCAN-D4": 0.82, "B2GP-PLYP-D3(BJ)": 0.8, "CCSD(T)": 0.65}, {"member": "e⁻ + MoFCl3 → MoFCl2 + Cl⁻", "ωB97M-V": -0.3, "PBE0-D3(BJ)": -0.13, "r²SCAN-D4": 0.05, "B2GP-PLYP-D3(BJ)": -0.08, "CCSD(T)": -0.22}, {"member": "e⁻ + WFCl3 → WFCl2 + Cl⁻", "ωB97M-V": 0.2, "PBE0-D3(BJ)": 0.28, "r²SCAN-D4": 0.39, "B2GP-PLYP-D3(BJ)": 0.34, "CCSD(T)": 0.17}, {"member": "e⁻ + RuFCl3 → RuFCl2 + Cl⁻", "note": "The methods disagree on the spin of RuFCl3: the quintet is lower in PBE0-D3(BJ) and r²SCAN-D4, by up to 0.18 eV. The relaxed RuFCl3 is taken as the singlet in every method. In B2GP-PLYP-D3(BJ), RuFCl2 slid away from the electronic state that it started in.", "ωB97M-V": -1.31, "PBE0-D3(BJ)": -1.22, "r²SCAN-D4": -1.11, "B2GP-PLYP-D3(BJ)": -1.04, "CCSD(T)": -1.27}, {"member": "e⁻ + IrFCl3 → IrFCl2 + Cl⁻", "ωB97M-V": -1.32, "PBE0-D3(BJ)": -1.0, "r²SCAN-D4": -0.72, "B2GP-PLYP-D3(BJ)": -1.08, "CCSD(T)": -1.19}, {"member": "e⁻ + CFCl3 → CFCl2 + Cl⁻", "ωB97M-V": -0.35, "PBE0-D3(BJ)": -0.43, "r²SCAN-D4": -0.54, "B2GP-PLYP-D3(BJ)": -0.43, "CCSD(T)": -0.33}, {"member": "e⁻ + SiFCl3 → SiFCl2 + Cl⁻", "ωB97M-V": 1.29, "PBE0-D3(BJ)": 1.16, "r²SCAN-D4": 1.11, "B2GP-PLYP-D3(BJ)": 1.21, "CCSD(T)": 1.3}, {"member": "e⁻ + GeFCl3 → GeFCl2 + Cl⁻", "ωB97M-V": 0.25, "PBE0-D3(BJ)": 0.27, "r²SCAN-D4": 0.2, "B2GP-PLYP-D3(BJ)": 0.33, "CCSD(T)": 0.4}, {"member": "e⁻ + SnFCl3 → SnFCl2 + Cl⁻", "ωB97M-V": -0.02, "PBE0-D3(BJ)": -0.03, "r²SCAN-D4": -0.09, "B2GP-PLYP-D3(BJ)": -0.01, "CCSD(T)": 0.09}], "agreement": {"margin": 0.05, "all methods": {"on_each_member's_sign": {"agree": 11, "disagree": 1, "too_close_to_tell": 1}, "on_each_pair's_order": {"agree": 70, "disagree": 4, "too_close_to_tell": 4}}, "PBE0-D3(BJ) against ωB97M-V": {"on_each_member's_sign": {"agree": 12, "disagree": 0, "too_close_to_tell": 1}, "on_each_pair's_order": {"agree": 72, "disagree": 0, "too_close_to_tell": 6}, "mean_difference": 0.0823, "mean_absolute_difference_as_percent_of_the_mean_size": 16.5, "mean_absolute_difference_in_changes_between_members_as_percent_of_their_mean_size": 14.1}, "r²SCAN-D4 against ωB97M-V": {"on_each_member's_sign": {"agree": 11, "disagree": 0, "too_close_to_tell": 2}, "on_each_pair's_order": {"agree": 70, "disagree": 3, "too_close_to_tell": 5}, "mean_difference": 0.149, "mean_absolute_difference_as_percent_of_the_mean_size": 31.9, "mean_absolute_difference_in_changes_between_members_as_percent_of_their_mean_size": 27.5}, "B2GP-PLYP-D3(BJ) against ωB97M-V": {"on_each_member's_sign": {"agree": 12, "disagree": 0, "too_close_to_tell": 1}, "on_each_pair's_order": {"agree": 72, "disagree": 2, "too_close_to_tell": 4}, "mean_difference": 0.135, "mean_absolute_difference_as_percent_of_the_mean_size": 22.8, "mean_absolute_difference_in_changes_between_members_as_percent_of_their_mean_size": 14.9}, "CCSD(T) against ωB97M-V": {"on_each_member's_sign": {"agree": 12, "disagree": 0, "too_close_to_tell": 1}, "on_each_pair's_order": {"agree": 71, "disagree": 1, "too_close_to_tell": 6}, "mean_difference": 0.0846, "mean_absolute_difference_as_percent_of_the_mean_size": 12.7, "mean_absolute_difference_in_changes_between_members_as_percent_of_their_mean_size": 9.3}}}, {"quantity": "the threshold at 0 K of dissociative ionisation, in eV", "methods_and_checks": ["A threshold is the least energy that an electron has to bring for the parts at rest, with no barrier or resonance calculated, and a negative one means that the step gives out energy. Single points in PySCF, in a triple-zeta basis with diffuse functions (quadruple zeta for CCSD(T)), on ωB97X-D3(BJ) structures, with a shared spin–orbit shift and, unless the value is vertical, zero-point energy. A member may never have been made. Each ion has the lowest form that any start reached. Other isomers weren't searched for, and may lie lower. The check that follows covers only the members that are marked as within it. On 16 measured thresholds of dissociative ionisation (of halomethanes, three hydrides and three carbonyls), ωB97M-V is off by a mean of 0.25 eV (2.1%), which passes the limit of 3% that was set beforehand, as do its trends."], "members": [{"member": "e⁻ + TiFCl3 → TiFCl2⁺ + Cl + 2 e⁻", "ωB97M-V": 12.97, "PBE0-D3(BJ)": 12.95, "r²SCAN-D4": 13.01, "B2GP-PLYP-D3(BJ)": 12.97, "CCSD(T)": 13.03}, {"member": "e⁻ + ZrFCl3 → ZrFCl2⁺ + Cl + 2 e⁻", "ωB97M-V": 12.83, "PBE0-D3(BJ)": 12.78, "r²SCAN-D4": 12.81, "B2GP-PLYP-D3(BJ)": 12.86, "CCSD(T)": 12.87}, {"member": "e⁻ + HfFCl3 → HfFCl2⁺ + Cl + 2 e⁻", "ωB97M-V": 13.11, "PBE0-D3(BJ)": 13.05, "r²SCAN-D4": 13.13, "B2GP-PLYP-D3(BJ)": 13.13, "CCSD(T)": 13.11}, {"member": "e⁻ + NbFCl3 → NbFCl2⁺ + Cl + 2 e⁻", "ωB97M-V": 12.27, "PBE0-D3(BJ)": 12.26, "r²SCAN-D4": 12.23, "B2GP-PLYP-D3(BJ)": 12.22, "CCSD(T)": 12.2}, {"member": "e⁻ + TaFCl3 → TaFCl2⁺ + Cl + 2 e⁻", "ωB97M-V": 12.07, "PBE0-D3(BJ)": 12.03, "r²SCAN-D4": 12.05, "B2GP-PLYP-D3(BJ)": 12.0, "CCSD(T)": 11.96}, {"member": "e⁻ + MoFCl3 → MoFCl2⁺ + Cl + 2 e⁻", "ωB97M-V": 12.47, "PBE0-D3(BJ)": 12.48, "r²SCAN-D4": 12.5, "B2GP-PLYP-D3(BJ)": 12.43, "CCSD(T)": 12.41}, {"member": "e⁻ + WFCl3 → WFCl2⁺ + Cl + 2 e⁻", "note": "The singlet of WFCl2⁺ lies too close to its triplet to be sure of its spin.", "ωB97M-V": 12.12, "PBE0-D3(BJ)": 12.08, "r²SCAN-D4": 12.09, "B2GP-PLYP-D3(BJ)": 12.06, "CCSD(T)": 12.02}, {"member": "e⁻ + RuFCl3 → RuFCl2⁺ + Cl + 2 e⁻", "note": "The methods disagree on the spin of RuFCl3: the quintet is lower in PBE0-D3(BJ) and r²SCAN-D4, by up to 0.18 eV. The relaxed RuFCl3 is taken as the singlet in every method. The quintet of RuFCl2⁺ lies too close to its triplet to be sure of its spin.", "ωB97M-V": 12.29, "PBE0-D3(BJ)": 12.12, "r²SCAN-D4": 12.04, "B2GP-PLYP-D3(BJ)": 12.1, "CCSD(T)": 12.11}, {"member": "e⁻ + IrFCl3 → IrFCl2⁺ + Cl + 2 e⁻", "note": "The methods disagree on the spin of IrFCl2⁺: the quartet is lower in r²SCAN-D4, by up to 0.03 eV. The relaxed IrFCl2⁺ is taken as the doublet in every method.", "ωB97M-V": 12.2, "PBE0-D3(BJ)": 12.28, "r²SCAN-D4": 12.4, "B2GP-PLYP-D3(BJ)": 12.09, "CCSD(T)": 12.15}, {"member": "e⁻ + CFCl3 → CFCl2⁺ + Cl + 2 e⁻", "note": "It's within the check.", "ωB97M-V": 11.33, "PBE0-D3(BJ)": 11.32, "r²SCAN-D4": 11.25, "B2GP-PLYP-D3(BJ)": 11.26, "CCSD(T)": 11.39}, {"member": "e⁻ + SiFCl3 → SiFCl2⁺ + Cl + 2 e⁻", "ωB97M-V": 12.91, "PBE0-D3(BJ)": 12.94, "r²SCAN-D4": 12.96, "B2GP-PLYP-D3(BJ)": 12.85, "CCSD(T)": 12.94}, {"member": "e⁻ + GeFCl3 → GeFCl2⁺ + Cl + 2 e⁻", "ωB97M-V": 12.72, "PBE0-D3(BJ)": 12.72, "r²SCAN-D4": 12.77, "B2GP-PLYP-D3(BJ)": 12.69, "CCSD(T)": 12.75}, {"member": "e⁻ + SnFCl3 → SnFCl2⁺ + Cl + 2 e⁻", "ωB97M-V": 12.61, "PBE0-D3(BJ)": 12.56, "r²SCAN-D4": 12.63, "B2GP-PLYP-D3(BJ)": 12.56, "CCSD(T)": 12.62}], "agreement": {"margin": 0.05, "all methods": {"on_each_member's_sign": {"agree": 13, "disagree": 0}, "on_each_pair's_order": {"agree": 68, "disagree": 2, "too_close_to_tell": 8}}, "PBE0-D3(BJ) against ωB97M-V": {"on_each_member's_sign": {"agree": 13, "disagree": 0}, "on_each_pair's_order": {"agree": 72, "disagree": 1, "too_close_to_tell": 5}, "mean_difference": -0.0254, "mean_absolute_difference_as_percent_of_the_mean_size": 0.4, "mean_absolute_difference_in_changes_between_members_as_percent_of_their_mean_size": 11.3}, "r²SCAN-D4 against ωB97M-V": {"on_each_member's_sign": {"agree": 13, "disagree": 0}, "on_each_pair's_order": {"agree": 70, "disagree": 2, "too_close_to_tell": 6}, "mean_difference": -0.00231, "mean_absolute_difference_as_percent_of_the_mean_size": 0.5, "mean_absolute_difference_in_changes_between_members_as_percent_of_their_mean_size": 18.9}, "B2GP-PLYP-D3(BJ) against ωB97M-V": {"on_each_member's_sign": {"agree": 13, "disagree": 0}, "on_each_pair's_order": {"agree": 72, "disagree": 0, "too_close_to_tell": 6}, "mean_difference": -0.0523, "mean_absolute_difference_as_percent_of_the_mean_size": 0.5, "mean_absolute_difference_in_changes_between_members_as_percent_of_their_mean_size": 11.3}, "CCSD(T) against ωB97M-V": {"on_each_member's_sign": {"agree": 13, "disagree": 0}, "on_each_pair's_order": {"agree": 74, "disagree": 0, "too_close_to_tell": 4}, "mean_difference": -0.0262, "mean_absolute_difference_as_percent_of_the_mean_size": 0.5, "mean_absolute_difference_in_changes_between_members_as_percent_of_their_mean_size": 15.8}}}, {"quantity": "the threshold at 0 K of dissociative attachment, with the electron on what remains, in eV", "methods_and_checks": ["A threshold is the least energy that an electron has to bring for the parts at rest, with no barrier or resonance calculated, and a negative one means that the step gives out energy. Single points in PySCF, in a triple-zeta basis with diffuse functions (quadruple zeta for CCSD(T)), on ωB97X-D3(BJ) structures, with a shared spin–orbit shift and, unless the value is vertical, zero-point energy. A member may never have been made. Each ion has the lowest form that any start reached. Other isomers weren't searched for, and may lie lower. Thresholds of attachment aren't checked against measurements."], "members": [{"member": "e⁻ + TiFCl3 → TiFCl2⁻ + Cl", "note": "ωB97M-V is 0.45 eV from CCSD(T) for this value, so the main value is unsure. CCSD(T) is unsure, since its triples move it by 0.88 eV for this value.", "ωB97M-V": 1.83, "PBE0-D3(BJ)": 2.08, "r²SCAN-D4": 2.64, "B2GP-PLYP-D3(BJ)": 2.26, "CCSD(T)": 2.28}, {"member": "e⁻ + ZrFCl3 → ZrFCl2⁻ + Cl", "note": "The methods disagree on the spin of ZrFCl2⁻: the triplet is lower in r²SCAN-D4, by up to 0.02 eV. The relaxed ZrFCl2⁻ is taken as the singlet in every method.", "ωB97M-V": 3.61, "PBE0-D3(BJ)": 3.78, "r²SCAN-D4": 3.94, "B2GP-PLYP-D3(BJ)": 3.72, "CCSD(T)": 3.57}, {"member": "e⁻ + HfFCl3 → HfFCl2⁻ + Cl", "ωB97M-V": 3.92, "PBE0-D3(BJ)": 3.99, "r²SCAN-D4": 4.17, "B2GP-PLYP-D3(BJ)": 3.94, "CCSD(T)": 3.79}, {"member": "e⁻ + NbFCl3 → NbFCl2⁻ + Cl", "ωB97M-V": 2.27, "PBE0-D3(BJ)": 2.34, "r²SCAN-D4": 2.54, "B2GP-PLYP-D3(BJ)": 2.43, "CCSD(T)": 2.31}, {"member": "e⁻ + TaFCl3 → TaFCl2⁻ + Cl", "ωB97M-V": 3.06, "PBE0-D3(BJ)": 3.2, "r²SCAN-D4": 3.33, "B2GP-PLYP-D3(BJ)": 3.1, "CCSD(T)": 2.92}, {"member": "e⁻ + MoFCl3 → MoFCl2⁻ + Cl", "ωB97M-V": 1.15, "PBE0-D3(BJ)": 1.34, "r²SCAN-D4": 1.63, "B2GP-PLYP-D3(BJ)": 1.35, "CCSD(T)": 1.15}, {"member": "e⁻ + WFCl3 → WFCl2⁻ + Cl", "note": "The triplet of WFCl2⁻ lies too close to its quintet to be sure of its spin.", "ωB97M-V": 2.3, "PBE0-D3(BJ)": 2.34, "r²SCAN-D4": 2.54, "B2GP-PLYP-D3(BJ)": 2.43, "CCSD(T)": 2.18}, {"member": "e⁻ + RuFCl3 → RuFCl2⁻ + Cl", "note": "The methods disagree on the spin of RuFCl3: the quintet is lower in PBE0-D3(BJ) and r²SCAN-D4, by up to 0.18 eV. The relaxed RuFCl3 is taken as the singlet in every method. CCSD(T) is unsure, since its triples move it by 0.81 eV for this value.", "ωB97M-V": -1.31, "PBE0-D3(BJ)": -1.04, "r²SCAN-D4": -0.66, "B2GP-PLYP-D3(BJ)": -1.05, "CCSD(T)": -1.34}, {"member": "e⁻ + IrFCl3 → IrFCl2⁻ + Cl", "ωB97M-V": -1.14, "PBE0-D3(BJ)": -0.63, "r²SCAN-D4": -0.15, "B2GP-PLYP-D3(BJ)": -0.84, "CCSD(T)": -1.0}, {"member": "e⁻ + CFCl3 → CFCl2⁻ + Cl", "ωB97M-V": 1.17, "PBE0-D3(BJ)": 1.25, "r²SCAN-D4": 1.1, "B2GP-PLYP-D3(BJ)": 1.12, "CCSD(T)": 1.1}, {"member": "e⁻ + SiFCl3 → SiFCl2⁻ + Cl", "ωB97M-V": 1.95, "PBE0-D3(BJ)": 2.01, "r²SCAN-D4": 2.11, "B2GP-PLYP-D3(BJ)": 2.0, "CCSD(T)": 2.03}, {"member": "e⁻ + GeFCl3 → GeFCl2⁻ + Cl", "ωB97M-V": -0.03, "PBE0-D3(BJ)": 0.07, "r²SCAN-D4": 0.08, "B2GP-PLYP-D3(BJ)": 0.04, "CCSD(T)": 0.09}, {"member": "e⁻ + SnFCl3 → SnFCl2⁻ + Cl", "ωB97M-V": -0.54, "PBE0-D3(BJ)": -0.51, "r²SCAN-D4": -0.49, "B2GP-PLYP-D3(BJ)": -0.64, "CCSD(T)": -0.53}], "agreement": {"margin": 0.05, "all methods": {"on_each_member's_sign": {"agree": 12, "disagree": 0, "too_close_to_tell": 1}, "on_each_pair's_order": {"agree": 72, "disagree": 4, "too_close_to_tell": 2}}, "PBE0-D3(BJ) against ωB97M-V": {"on_each_member's_sign": {"agree": 12, "disagree": 0, "too_close_to_tell": 1}, "on_each_pair's_order": {"agree": 75, "disagree": 1, "too_close_to_tell": 2}, "mean_difference": 0.152, "mean_absolute_difference_as_percent_of_the_mean_size": 8.2, "mean_absolute_difference_in_changes_between_members_as_percent_of_their_mean_size": 6.8}, "r²SCAN-D4 against ωB97M-V": {"on_each_member's_sign": {"agree": 12, "disagree": 0, "too_close_to_tell": 1}, "on_each_pair's_order": {"agree": 72, "disagree": 4, "too_close_to_tell": 2}, "mean_difference": 0.349, "mean_absolute_difference_as_percent_of_the_mean_size": 19.3, "mean_absolute_difference_in_changes_between_members_as_percent_of_their_mean_size": 16.9}, "B2GP-PLYP-D3(BJ) against ωB97M-V": {"on_each_member's_sign": {"agree": 12, "disagree": 0, "too_close_to_tell": 1}, "on_each_pair's_order": {"agree": 75, "disagree": 1, "too_close_to_tell": 2}, "mean_difference": 0.125, "mean_absolute_difference_as_percent_of_the_mean_size": 7.9, "mean_absolute_difference_in_changes_between_members_as_percent_of_their_mean_size": 8.4}, "CCSD(T) against ωB97M-V": {"on_each_member's_sign": {"agree": 12, "disagree": 0, "too_close_to_tell": 1}, "on_each_pair's_order": {"agree": 73, "disagree": 2, "too_close_to_tell": 3}, "mean_difference": 0.0238, "mean_absolute_difference_as_percent_of_the_mean_size": 5.6, "mean_absolute_difference_in_changes_between_members_as_percent_of_their_mean_size": 8.2}}}]}